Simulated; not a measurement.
{"formula": "Ta5Nb2W5", "space_group": "C2/m", "property": "relaxed structure and formation energy", "method": {"name": "r²SCAN", "program": "dft", "known_error": "On alloys and other crystals with few anions or none in our tests, it missed measured formation enthalpies by 0.05 eV per atom and volumes by 1.5% on average. Its competing phases and elements may have used any of our builds. Put on one zero, their energies agreed within 0.13 meV per atom in nine of ten, but about one magnetic run in fifty ended in another state."}, "notes": ["A learned potential took the relaxation's first steps, and DFT finished it. No distortion of lower symmetry was looked for, except any that an order of spins or orbitals brings, so the crystal may be unstable against one.", "The values with spin–orbit coupling rest on a further run, with no atom moved. All the others leave it out.", "The hull is built from a list of measured and predicted phases of these elements, in the same method. Most of those were relaxed by a learned potential and then loosely by DFT, which in a few left the potential's cell as it was.", "In our tests the cohesive energies of 22 transition metals missed by 0.4 eV per atom on average, and a compound carries its elements' errors in proportion.", "The states at the Fermi level are averaged over about 0.1 eV.", "A label such as Ta1 counts that element's sites, in the structure's order.", "The formation energy is relative to bcc Ta, bcc Nb and bcc W.", "Our list of phases has no other structure of this formula, so none was compared."], "values": {"formation_energy_eV_per_atom": -0.059, "energy_above_hull_meV_per_atom": 30, "cohesive_energy_eV_per_atom": 7.77, "band_gap_eV": 0.0, "states_at_fermi_level_per_eV_per_atom": 0.81, "unenhanced_sommerfeld_coefficient_mJ_per_K2_per_mol_of_atoms": 1.91, "density_g_per_cm3": 16.39, "volume_Å3_per_atom": 16.96, "magnetic_order": "none", "formation_energy_with_spin_orbit_eV_per_atom": -0.055, "band_gap_with_spin_orbit_eV": 0.0, "states_at_fermi_level_with_spin_orbit_per_eV_per_atom": 0.82, "dimensions_of_bonding": 3, "is_polar": false, "nearest_neighbours_Å": {"Nb–W": 2.77, "Ta–Nb": 2.77, "Ta–W": 2.78}, "neighbours": {"Ta1": "2 Nb at 2.77 Å, 10 W (4 at 2.80, 4 at 3.22 and 2 at 3.23 Å) and 2 Ta at 2.81 Å", "Ta2": "6 W (3 at 2.78 to 2.83 and 3 at 3.26 to 3.27 Å), 2 Nb at 2.82 Å and 6 Ta at 2.83 to 3.22 Å", "Ta3": "7 W (4 at 2.79 to 2.82 and 3 at 3.20 to 3.22 Å), 3 Nb (2 at 2.81 and 1 at 3.22 Å) and 4 Ta (1 at 2.81, 1 at 2.86 and 2 at 3.22 Å)", "Nb": "8 W (3 at 2.77 and 5 at 3.24 to 3.28 Å) and 6 Ta (5 at 2.77 to 2.82 and 1 at 3.22 Å)", "W1": "8 Ta (4 at 2.78, 2 at 2.79 and 2 at 3.26 Å), 2 W at 2.82 Å and 4 Nb at 3.26 Å", "W2": "3 Nb (1 at 2.77 and 2 at 3.24 Å), 5 W (1 at 2.78, 3 at 2.80 and 1 at 3.24 Å) and 6 Ta (3 at 2.80 to 2.82 and 3 at 3.22 to 3.23 Å)", "W3": "3 Nb (2 at 2.77 and 1 at 3.28 Å), 3 W (1 at 2.78, 1 at 2.80 and 1 at 2.82 Å) and 8 Ta (3 at 2.82 to 2.83 and 5 at 3.20 to 3.27 Å)"}, "lowest_mixture_of_other_formulas": [{"formula": "TaW", "space_group": "Imma", "share_of_atoms": 0.833, "formation_energy_eV_per_atom": -0.107, "structure_is_from": "OQMD"}, {"formula": "Nb", "share_of_atoms": 0.167}], "energy_above_that_mixture_meV_per_atom": 30}, "structure": {"cell": {"a": 9.705, "b": 4.572, "c": 9.742, "beta": 109.64}, "sites": [["Ta", "2a", 0, 0, 0], ["Ta", "4i", 0.1647, 0, 0.5028], ["Ta", "4i", 0.2517, 0, 0.2501], ["Nb", "4i", 0.0815, 0, 0.7534], ["W", "2d", 0, 0.5, 0.5], ["W", "4i", 0.3319, 0, 0.9969], ["W", "4i", 0.4193, 0, 0.7525]], "relaxed_in": "r²SCAN", "before_relaxation": {"source": "a calculated one from the Alexandria database", "space_group": "C2/m", "cell": {"a": 9.766, "b": 4.578, "c": 9.778, "beta": 109.29}, "sites": [["Ta", "2a", 0, 0, 0], ["Ta", "4i", 0.1651, 0, 0.5023], ["Ta", "4i", 0.2514, 0, 0.2498], ["Nb", "4i", 0.0816, 0, 0.7528], ["W", "2d", 0, 0.5, 0.5], ["W", "4i", 0.3321, 0, 0.9974], ["W", "4i", 0.4187, 0, 0.7522]]}}, "notes_on_the_results": {"notes": ["The relaxed crystal is itself among the listed phases, one from Alexandria.", "No lower state came from starting with parallel or opposed spins."]}, "run_times": {"relaxation_and_ground_state": ["The learned potential PET-MAD, first guess at the structure, which DFT may not use (12 atoms): 10 s on 4 vCPUs (AMD EPYC).", "r²SCAN single point, 2 runs (12 atoms): 18 s (50 k-points, spin-polarised) and 18 s (192 k-points, light settings) on 4 vCPUs (AMD EPYC).", "r²SCAN single point, 12 runs (12 atoms): from 11 s to 18 s (both of those: 192 k-points, spin-polarised, light settings) on 16 vCPUs (AMD EPYC), summing to 2.7 min.", "r²SCAN relaxation, 2 runs (12 atoms): 17 s (192 k-points, 7 steps) and 26 s (540 k-points, 4 steps) on 16 vCPUs (AMD EPYC).", "r²SCAN single point with band energies (12 atoms, 240 k-points, bands at 298 k-points): 20 s on 16 vCPUs (AMD EPYC).", "r²SCAN single point with density of states (12 atoms, 108 k-points, 864-point k-mesh for the density of states): 19 s on 16 vCPUs (AMD EPYC).", "r²SCAN+SOC single point with density of states (12 atoms, 108 k-points, 864-point k-mesh for the density of states): 52 s on 16 vCPUs (AMD EPYC).", "Together these used 82 vCPU-minutes."]}}